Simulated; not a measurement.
{"formula": "Ba6In5N", "space_group": "R-3c", "property": "electron–phonon coupling and superconductivity", "method": {"name": "An attempt at harmonic phonons and their coupling to the electrons by linear response in r²SCAN, without spin–orbit coupling, and then at the isotropic Eliashberg equations, with an assumed μ* of 0.13, the conventional value (arXiv:cond-mat/9604124), which we take at the phonons' root mean square energy", "program": "dft", "known_error": "In our tests on 39 superconductors it gave 0.3 to 5.5 times the measured transition temperature, and typically 1.3 times, on 20 its λ was typically 1.5 times the value inferred from experiment, and a few metals that hardly superconduct, or don't, got transitions of up to 12 K."}, "caution": "Some of these results are doubtful; see the notes after them.", "structure": {"cell": {"a": 8.276, "c": 44.361}, "sites": [["Ba", "36f", 0.0178, 0.4505, 0.2016], ["In", "12c", 0, 0, 0.1937], ["In", "18e", 0.7858, 0, 0.25], ["N", "6b", 0, 0, 0]], "relaxed_in": "r²SCAN", "starting_structure": "a measured one from the Crystallography Open Database"}, "values": {"electron_phonon_coupling_lambda": null, "superconducting_temperature_K": null}, "ground_state": {"method": "r²SCAN", "program": "dft", "energy_above_hull_meV_per_atom": 0, "magnetic_order": "ferromagnetic", "kind_of_order_is_decided_in_this_method": false}, "notes_on_the_results": {"notes": ["No value is given. The ground state has moments, which a run in PBEsol didn't keep, and this calculation is of the crystal without them.", "It is a semimetal or a poor metal, with a plasma energy of 1.1 eV in r²SCAN, whose few carriers depend too much on the functional and the mesh. The run's numbers follow all the same. They may be far off.", "The DFT code relaxed the crystal again in r²SCAN, where its volume is 0.2% smaller. Linear response gave its harmonic phonons and their coupling to the electrons, on a mesh that stands for a supercell 17 Å wide. The electrons' smearing of 0.4 eV, with which the phonons were calculated, can hide a weak charge-density wave. For the sums over the Fermi surface, the phonons and their coupling were interpolated onto a much denser mesh.", "Coupling: λ = 0.50, with 0.73 states per eV per atom at r²SCAN's Fermi level. The density of states is averaged over much less than 0.1 eV, and a mean over that range differs from it. The phonons that couple have a logarithmic mean of 8.1 meV and a root mean square of 10.4 meV, so λ⟨ω²⟩ = 54 meV². That product goes inversely as the mass of the atoms that move, so it weighs light atoms most, and compares the strength of scattering only between crystals of like masses. The highest phonon is 29.6 meV.", "Phonons under 7.9 meV give half of λ. By wavevector, the 43% of the zone that couples most strongly gives half. The three lowest of the 72 branches give 7%. By the atoms that move, Ba gives 0.27, In gives 0.21 and N gives 0.02.", "Transition: the isotropic Eliashberg equations give 0.59 K with an assumed repulsion of μ* = 0.13 at the phonons' root mean square energy, 1.0 K with 0.10 and 0.31 K with 0.16. McMillan's formula gives 0.67 K, and Allen and Dynes's 0.68 K.", "The anisotropic equations, which let the gap vary over the Fermi surface as it can in a clean crystal, and follow the density of states away from the Fermi level, give 0.64 K. At a quarter of that temperature, the middle 90% of the states at the Fermi level have gaps of 0.084 to 0.115 meV, a spread of 32% of their mean. With a transition under 1 K, that spread is unsure, and isn't among the values.", "The coupling makes the electrons 1 + λ = 1.50 times as heavy, and with that their heat capacity over the temperature is γ = 30.74 mJ/(mol K²) per formula unit. The bands alone give a plasma energy of E = 1.1 eV and a Fermi speed of v = 0.16 × 10⁶ m/s, in the mean over directions. Without defects, the London penetration depth is then ħc√(1 + λ)/E = 215 nm. Mitrović's fit gives a superconducting gap of Δ = 0.0906 meV for the isotropic transition, and so a coherence length of ħv/(πΔ(1 + λ)) = 240 nm.", "With an eighth of the points on the mesh for the Fermi surface, λ comes out within 1%, and the transition within 0.1 K. The density of states on the mesh for the Fermi surface is 3% above the converged one, so λ is probably about as much too high. The figure that is given for the states at the Fermi level is the converged one, and not the mesh's. The phonons' own mesh wasn't refined. At q = (0, 0, 1.5) and q = (0.5, 0, 0.5) in the reciprocal axes of the cell that is given, where a distortion would double the primitive cell, the phonons are merely interpolated, so an instability there could be missed.", "The Fermi level lies on a narrow peak, where the density of states is 32% above its mean over about 0.2 eV either way. The smeared phonons don't feel that peak, and scattering would wash it out, so λ may be too high.", "The remaining notes are on the crystal's structure and ground state.", "The magnetic order is undecided, since a rougher run with opposed spins, which are slight within the atomic spheres, ended near or below parallel spins and wasn't followed up. DFT often gives a metal weak moments that the real one lacks, so this one's may not be real."]}, "run_times": {"this_property": ["r²SCAN single point (24 atoms, 16 k-points): 15 s on 4 vCPUs (AMD EPYC).", "r²SCAN relaxation, 2 runs (24 atoms): 17 s (49 k-points, 4 steps) and 19 s (108 k-points, 2 steps) on 16 vCPUs (AMD EPYC).", "r²SCAN DFPT electron–phonon coupling with its ground state, Boltzmann resistivity and Eliashberg equations (24 atoms, 32 k-points, 4-point q-mesh, 864-point fine k- and q-mesh): 84 min on 60 vCPUs (Intel Xeon).", "Together these used 85 vCPU-hours."]}}